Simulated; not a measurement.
{"what": "the Si 2p XPS line, atom by atom", "series": ["the Si 2p line in this stack, by the atom's bonds and depth, with typical atoms of the commonest and the most unlike bondings", "the core lines of monoclinic HfO₂(001) on amorphous SiO₂ and of stacks of the same bonding, by the share of Zr among Hf and Zr"], "stack": "monoclinic ZrO₂(001) on amorphous SiO₂", "model": "The clean cell has 267 atoms and is 11.6 × 11.7 Å in the plane. It repeats 13 Å of monoclinic ZrO₂ and 14 Å of amorphous SiO₂, with no vacuum. The periodic stack has 13 Å of monoclinic ZrO₂(001), at its own lattice, and 14 Å of amorphous SiO₂, with two abrupt interfaces and no hydrogen. The glass was melted and quenched between the crystal's faces, with springs to keep the crystal whole, on the learned potential NEP89, and then annealed on the learned potential PET-MAD, while a restraint kept the layers from polarising along the normal. This one was chosen from 8 that r²SCAN relaxed, by their energies, gaps, built-in fields and odd coordinations. It was made with Hf, of which Zr then replaced all. r²SCAN aged it by keeping whichever of 419 local disturbances lowered it, and relaxed its atoms and its period. It is one model of many possible local structures.", "method": "XPS binding energies by ΔSCF in VASP 6.6.1, with plane waves to 420 eV and PAW potentials, in the screened hybrid HSE06, the meta-GGA r²SCAN and the GGA PBEsol, each self-consistent. A binding energy is the total energy with one core electron taken from one atom, less the ground state's, with the atoms held. The valence electrons relax about the hole. The hole is spherical and has no spin, and the other core electrons are frozen, so there are no multiplets, spin–orbit splittings, satellites or widths. The structures were relaxed beforehand in our DFT code's HSE06. The runs have the one k-point (¼, ¼, ¼). The electron leaves the cell, and the hole's periodic images are removed by this study's own solution of Komsa and Pasquarello's model, with the layers' calculated optical permittivities. That leaves a lone hole at its nearest interface, with the thick layer on each side going on for ever, and with any layer of under 8.5 Å between them as it is. No layer has free carriers. The PAW files are O, Si_GW and Zr_sv. VASP's warning from BRMIX comes once, as a charged cell's run starts from neutral atoms' densities, and is harmless there. Where mixing didn't settle, a run went on by direct minimisation, and any error from FEXCP is that first try's.", "known_errors": "Against measurements, this study's HSE06 values (r²SCAN's at metals) were off on average by 0.32 eV (28.4%) in 55 shifts of atoms at interfaces or defects (with the right sign in 50 of the 51 of 0.3 eV or more), 0.33 eV (12.1%) in 16 shifts between layers (with the right sign in 16 of the 16 of 0.3 eV or more) and 0.42 eV (42% of a typical shift of 1 eV) in 38 lines counted from another element's or from a metal's Fermi level. Our marks are 25% with nine right signs in ten for each of the first two groups, and 0.5 eV for the third. By those, the first misses. Without GeO₂'s values, whose miss led us to change Ge's PAW file, the first group was 0.29 eV (26.6%) off, and the first misses. 49 more measured values have no calculated one. A measured peak's assignment to a bonding is itself often inferred, and some were measured on another shell, as Ga's and Ge's 3d. Of the shifts in the first two groups, Si's 36 were 0.20 eV (10.8%) off. As a test of the frozen core, HSE06's shifts between gas molecules were set against all-electron ΔSCF in PySCF: Si 2p was, on average over 5 shifts, 0.26 eV (12%) too large. In r²SCAN, a cell of twice the area moved six shifts in three clean stacks by up to 0.04 eV (4% of a shift of 1 eV), and a 4 × 4 mesh of k-points by up to 0.01. A shift between two layers includes this model's interface dipole. Its error can only be judged from the band offsets, which have the functional's own error too.", "conventions": "A shift is positive where the binding energy is higher, and counts from a layer's mean line in the clean stack: Si 2p from that of the amorphous SiO₂. A mean line is that of the layer's regular inner atoms, with their mean initial state and the mean screening of up to three of them. A shift's initial-state part is that of the core's Kohn–Sham level in the ground state, and its final-state part is the rest, which comes from how the hole is screened. Each binding energy is calculated as a difference from the same line in a gas, and put on an absolute scale by the measured Si 2p at 107.3 eV in SiH₄ (as given in Ozaki, arXiv:1607.05544, 2016). A shift uses no measured value. The valence edge of monoclinic ZrO₂ is its bulk's, at the layer's middle in the clean stack, in each functional's own bands, and a crystal's includes spin–orbit coupling. Its distance from this cell's last filled level is our DFT code's, with r²SCAN's for PBEsol. A measurement from the Fermi level is higher by that level's height over the edge. An IAO charge is an atom's charge in our DFT code's intrinsic atomic orbitals, in HSE06, without the hole. Atoms keep their numbers in the clean stack. A depth counts from the plane that divides two layers, which an interface's own atoms can lie on either side of. Interface 1 is monoclinic ZrO₂(001) under amorphous SiO₂. Interface 2 is monoclinic ZrO₂(001) over amorphous SiO₂.", "mean_lines": [{"line": "Si 2p", "layer": "amorphous SiO₂", "inner_atoms": 21, "of_which_a_hole_counts_in_the_mean": 3, "shift_eV": "the zero", "Si 2p binding energy from the valence edge of monoclinic ZrO₂, eV": {"HSE06": 100.27, "r²SCAN": 100.93, "PBEsol": 101.03}, "standard_deviation_of_their_initial_state_shifts_in_PBEsol_eV": 0.18, "slope_of_the_layer's_initial_state_shifts_along_z_in_PBEsol_eV_per_nm": 0.1, "part of the line that is screening by the other layers, in the continuum model, eV": -0.11}], "atoms_with_a_hole": [{"atom": "Si152", "place": "0.6 Å into the amorphous SiO₂ from interface 1", "bonds_angstrom": {"O145": 1.624, "O227": 1.625, "O237": 1.627, "O233": 1.655}, "iao_charge": 1.75, "Si 2p shift, eV": {"HSE06": -0.6, "r²SCAN": -0.67, "PBEsol": -0.67}, "parts_of_PBEsol's_shift_eV": {"initial_state": -0.07, "final_state": -0.6}}, {"atom": "Si153", "place": "5.7 Å into the amorphous SiO₂ from interface 1", "bonds_angstrom": {"O264": 1.615, "O259": 1.62, "O219": 1.63, "O261": 1.638}, "iao_charge": 1.86, "Si 2p shift, eV": {"HSE06": 0.24, "r²SCAN": 0.23, "PBEsol": 0.23}, "parts_of_PBEsol's_shift_eV": {"initial_state": 0.25, "final_state": -0.02}}, {"atom": "Si175", "place": "5.8 Å into the amorphous SiO₂ from interface 1", "bonds_angstrom": {"O254": 1.605, "O246": 1.607, "O196": 1.61, "O250": 1.617}, "iao_charge": 1.85, "Si 2p shift, eV": {"HSE06": -0.17, "r²SCAN": -0.17, "PBEsol": -0.16}, "parts_of_PBEsol's_shift_eV": {"initial_state": -0.16, "final_state": 0.0}}, {"atom": "Si185", "place": "6.7 Å into the amorphous SiO₂ from interface 1", "bonds_angstrom": {"O206": 1.606, "O147": 1.621, "O250": 1.622, "O140": 1.651}, "iao_charge": 1.86, "Si 2p shift, eV": {"HSE06": 0.07, "r²SCAN": 0.07, "PBEsol": 0.08}, "parts_of_PBEsol's_shift_eV": {"initial_state": 0.07, "final_state": 0.01}}], "agreement_of_the_functionals_on_those_shifts": {"margin": 0.1, "all methods": {"on_each_atom's_sign": {"agree": 3, "disagree": 0, "too_close_to_tell": 1}, "on_each_pair's_order": {"agree": 6, "disagree": 0}}, "r²SCAN against HSE06": {"on_each_atom's_sign": {"agree": 3, "disagree": 0, "too_close_to_tell": 1}, "on_each_pair's_order": {"agree": 6, "disagree": 0}, "mean_difference": -0.02, "mean_absolute_difference_as_percent_of_the_mean_size": 7.4, "mean_absolute_difference_in_changes_between_atoms_as_percent_of_their_mean_size": 8.0}, "PBEsol against HSE06": {"on_each_atom's_sign": {"agree": 3, "disagree": 0, "too_close_to_tell": 1}, "on_each_pair's_order": {"agree": 6, "disagree": 0}, "mean_difference": -0.015, "mean_absolute_difference_as_percent_of_the_mean_size": 9.3, "mean_absolute_difference_in_changes_between_atoms_as_percent_of_their_mean_size": 9.4}}, "PBEsol's initial-state shifts of all the Si atoms, with no hole": [{"layer": "amorphous SiO₂", "bonded_to": "four O", "atoms": 39, "mean_eV": -0.06, "range_eV": [-0.57, 0.37]}], "median minutes for one hole on 32 CPUs, with each functional starting from the last one's orbitals": {"PBEsol": 5.5, "r²SCAN": 7.1, "HSE06": 39.4}, "run_times": ["single points of the ground state in VASP, in PBEsol, then r²SCAN, then HSE06 (267 atoms): 4,147 s on 32 vCPUs (AMD EPYC).", "single points with a core hole in VASP, in PBEsol, then r²SCAN, then HSE06, 4 runs (267 atoms): 2,329 to 3,849 s each on 32 vCPUs (AMD EPYC, Intel Xeon)."]}